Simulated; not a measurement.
{"formula": "Sc6CoAl3", "space_group": "P2_1/m", "property": "plasma frequency and Fermi velocity", "method": {"name": "r²SCAN", "program": "The DFT code and BoltzTraP2 26.3.1", "known_error": "In our tests on 28 metals, its plasma frequencies missed the measured ones by 13% in the median and were mostly too high, most of all in the magnets Fe and FeSn, at 1.7 and 2.6 times the measured."}, "notes": ["BoltzTraP2 interpolated the bands from 385 irreducible k-points. The sums over the Fermi surface are at 300 K, without spin–orbit coupling. The plasma frequency is Drude's, unscreened. All electrons are taken to have one mean free path λ, which isn't calculated. Correlations that make electrons heavier are left out.", "These are the figures of the magnetic order that is given, and can change much with that order.", "The remaining notes are on the crystal's structure and ground state.", "r²SCAN puts the magnetic metals Cr, Fe and Co too low in energy beside many of their compounds, so one that has been made can seem unstable, most of all where that element is among its competing phases.", "r²SCAN can give a metal moments that are too large, or that the real one lacks, and can choose the wrong order."], "caution": "The crystal's structure or ground state is in some doubt; see the notes after the results.", "structure": {"cell": {"a": 8.271, "b": 4.799, "c": 10.578, "beta": 110.03}, "sites": [["Sc", "2e", 0.0363, 0.25, 0.4184], ["Sc", "2e", 0.2697, 0.25, 0.0065], ["Sc", "2e", 0.3643, 0.25, 0.3412], ["Sc", "2e", 0.397, 0.25, 0.6413], ["Sc", "2e", 0.6481, 0.25, 0.1811], ["Sc", "2e", 0.8229, 0.25, 0.8356], ["Co", "2e", 0.5397, 0.25, 0.9077], ["Al", "2e", 0.1018, 0.25, 0.722], ["Al", "2e", 0.7311, 0.25, 0.5295], ["Al", "2e", 0.9732, 0.25, 0.1247]], "relaxed_in": "r²SCAN", "starting_structure": "a calculated one from the Alexandria database"}, "values": {"plasma_frequency_eV": 1.71, "rms_fermi_velocity_1e5_m_per_s": 1.86, "resistivity_times_mean_free_path_1e-16_ohm_m2": 34.2, "lowest_plasma_frequency_eV": 1.32, "highest_plasma_frequency_eV": 2.12, "resistivity_times_mean_free_path_along_best_axis_1e-16_ohm_m2": 23.7, "resistivity_times_mean_free_path_along_worst_axis_1e-16_ohm_m2": 53.6, "spin_polarisation_of_current_percent": -29}, "ground_state": {"method": "r²SCAN", "program": "dft", "energy_above_hull_meV_per_atom": 51, "magnetic_order": "ferrimagnetic", "kind_of_order_is_decided_in_this_method": false}, "notes_on_the_results": {"notes": ["The plasma frequency is 2.12 eV along b, 1.59 at 4° from a and 1.32 at 4° from the normal to the ab plane, with a root mean square of 1.71.", "The resistivity times λ is 23.7 × 10⁻¹⁶ Ω m² along b, 37.4 at 2° from a and 53.6 at 2° from the normal to the ab plane, with a harmonic mean of 34.2.", "The mean plasma frequency is 1.02 eV for the majority spin and 1.37 eV for the minority spin, which add in squares. In these sums the two spins have 0.33 and 0.30 states per eV and atom, with root-mean-square velocities of 1.53 and 2.18 × 10⁵ m/s. With one relaxation time, the current's spin polarisation is 29%, in favour of the minority spin.", "The remaining notes are on the crystal's structure and ground state.", "The magnetic order is undecided, since the lowest states are too close to rank with confidence."]}, "run_times": {"this_property": ["r²SCAN single point with band energies, 5 runs (20 atoms, 288 k-points, spin-polarised): from 90 s (bands at 162 k-points) to 2.3 min (bands at 320 k-points) on 16 vCPUs (AMD EPYC), summing to 9.8 min.", "BoltzTraP2, band interpolation and Boltzmann transport, 3 runs (20 atoms, 21 bands): from 4 s (63 irreducible k-points) to 4 s (385 irreducible k-points) on 4 vCPUs (Intel Xeon), summing to 12 s.", "Together these used 2.6 vCPU-hours."]}}